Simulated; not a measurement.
{"series": "AlN with n In on cation sites and n La on cation sites, in a cell of 48 formula units, stress-free", "what_changes": "the number n", "about": "These values are gathered from the members' own records, and the series may have further members that aren't given here. A pair of members is compared in the methods that have both. The methods disagree on it if two put it in opposite orders, each by more than any stated margin, and it's otherwise too close to tell if one is within that margin. Signs are counted likewise. A percentage is null where the mean size is within the margin. Agreement between methods doesn't show that they're right.", "quantities": [{"quantity": "the rock salt phase's energy over the wurtzite phase's, in meV per formula unit", "methods_and_checks": ["DFT, from structures that the learned potential PET-MAD proposed. Each semilocal functional has its own relaxations, and any other method is a single point on those of r²SCAN+rVV10. Rock salt's cations are always quasi-random. The nearest checks against measurements follow, for r²SCAN+rVV10. The dopant's share past which rock salt is lower than wurtzite, against where it first appears in films: 33% off on 4 values (mark 25%). This missed our marks. It's 49% against 35 to 40% in AlScN, 37% against 58% in ZnMgO, and 19% against 30% in AlCrN."], "members": [{"member": "n = 0 (Al48N48)", "r²SCAN+rVV10": 300.9, "r²SCAN": 342.2, "PBEsol": 208.7, "LDA": 194.0, "HSE06": 290.4, "RPA@r²SCAN": 313.4}, {"member": "n = 2 (Al44In2La2N48)", "r²SCAN+rVV10": 441.1, "r²SCAN": 481.7, "PBEsol": 337.8, "LDA": 333.6, "HSE06": 435.7}, {"member": "n = 4 (Al40In4La4N48)", "r²SCAN+rVV10": 504.5, "r²SCAN": 539.7, "PBEsol": 405.3, "LDA": 405.9, "HSE06": 507.3}, {"member": "n = 6 (Al36In6La6N48)", "note": "No value, as the rock salt phase distorted past our own limit of 0.40 Å rms."}, {"member": "n = 8 (Al32In8La8N48)", "note": "No value, as the rock salt phase distorted past our own limit of 0.40 Å rms."}], "agreement": {"margin": 2.0, "all methods": {"on_each_member's_sign": {"agree": 3, "disagree": 0}, "on_each_pair's_order": {"agree": 3, "disagree": 0}}, "r²SCAN against r²SCAN+rVV10": {"on_each_member's_sign": {"agree": 3, "disagree": 0}, "on_each_pair's_order": {"agree": 3, "disagree": 0}, "mean_difference": 39.0, "mean_absolute_difference_as_percent_of_the_mean_size": 9.4, "mean_absolute_difference_in_changes_between_members_as_percent_of_their_mean_size": 3.0}, "PBEsol against r²SCAN+rVV10": {"on_each_member's_sign": {"agree": 3, "disagree": 0}, "on_each_pair's_order": {"agree": 3, "disagree": 0}, "mean_difference": -98.2, "mean_absolute_difference_as_percent_of_the_mean_size": 23.6, "mean_absolute_difference_in_changes_between_members_as_percent_of_their_mean_size": 5.5}, "LDA against r²SCAN+rVV10": {"on_each_member's_sign": {"agree": 3, "disagree": 0}, "on_each_pair's_order": {"agree": 3, "disagree": 0}, "mean_difference": -104.0, "mean_absolute_difference_as_percent_of_the_mean_size": 25.1, "mean_absolute_difference_in_changes_between_members_as_percent_of_their_mean_size": 4.4}, "HSE06 against r²SCAN+rVV10": {"on_each_member's_sign": {"agree": 3, "disagree": 0}, "on_each_pair's_order": {"agree": 3, "disagree": 0}, "mean_difference": -4.37, "mean_absolute_difference_as_percent_of_the_mean_size": 1.5, "mean_absolute_difference_in_changes_between_members_as_percent_of_their_mean_size": 6.5}}}, {"quantity": "the wurtzite phase's gap, in eV", "methods_and_checks": ["DFT, from structures that the learned potential PET-MAD proposed. Each semilocal functional has its own relaxations, and any other method is a single point on those of r²SCAN+rVV10. The gap counts a defect's level. The nearest checks against measurements follow. The HSE06 gap, against AlScN, AlBN, AlYN and ZnMgO films: 12% off on 13 values (mark 10%); the changes are 39% off; 7 of 8 go the right way. This missed our marks."], "members": [{"member": "n = 0 (Al48N48)", "r²SCAN+rVV10": 4.89, "r²SCAN": 4.9, "PBEsol": 4.11, "LDA": 4.42, "HSE06": 5.63, "G₀W₀@r²SCAN": 6.42}, {"member": "n = 2 (Al44In2La2N48)", "r²SCAN+rVV10": 3.53, "r²SCAN": 3.54, "PBEsol": 2.9, "LDA": 3.08, "HSE06": 4.37}, {"member": "n = 4 (Al40In4La4N48)", "r²SCAN+rVV10": 2.71, "r²SCAN": 2.72, "PBEsol": 2.14, "LDA": 2.27, "HSE06": 3.52}, {"member": "n = 6 (Al36In6La6N48)", "r²SCAN+rVV10": 2.51, "r²SCAN": 2.53, "PBEsol": 2.02, "LDA": 2.14, "HSE06": 3.31}, {"member": "n = 8 (Al32In8La8N48)", "r²SCAN+rVV10": 2.03, "r²SCAN": 2.05, "PBEsol": 1.59, "LDA": 1.7, "HSE06": 2.81}], "agreement": {"margin": 0.03, "all methods": {"on_each_member's_sign": {"agree": 5, "disagree": 0}, "on_each_pair's_order": {"agree": 10, "disagree": 0}}, "r²SCAN against r²SCAN+rVV10": {"on_each_member's_sign": {"agree": 5, "disagree": 0}, "on_each_pair's_order": {"agree": 10, "disagree": 0}, "mean_difference": 0.014, "mean_absolute_difference_as_percent_of_the_mean_size": 0.4, "mean_absolute_difference_in_changes_between_members_as_percent_of_their_mean_size": 0.4}, "PBEsol against r²SCAN+rVV10": {"on_each_member's_sign": {"agree": 5, "disagree": 0}, "on_each_pair's_order": {"agree": 10, "disagree": 0}, "mean_difference": -0.582, "mean_absolute_difference_as_percent_of_the_mean_size": 18.6, "mean_absolute_difference_in_changes_between_members_as_percent_of_their_mean_size": 12.2}, "LDA against r²SCAN+rVV10": {"on_each_member's_sign": {"agree": 5, "disagree": 0}, "on_each_pair's_order": {"agree": 10, "disagree": 0}, "mean_difference": -0.412, "mean_absolute_difference_as_percent_of_the_mean_size": 13.1, "mean_absolute_difference_in_changes_between_members_as_percent_of_their_mean_size": 5.3}, "HSE06 against r²SCAN+rVV10": {"on_each_member's_sign": {"agree": 5, "disagree": 0}, "on_each_pair's_order": {"agree": 10, "disagree": 0}, "mean_difference": 0.794, "mean_absolute_difference_as_percent_of_the_mean_size": 25.3, "mean_absolute_difference_in_changes_between_members_as_percent_of_their_mean_size": 3.4}}}, {"quantity": "the barrier to uniform reversal by the layered hexagonal structure, in meV per formula unit", "methods_and_checks": ["DFT, from structures that the learned potential PET-MAD proposed. Each semilocal functional has its own relaxations, and any other method is a single point on those of r²SCAN+rVV10. A barrier is its top over the starting state, so it leaves out the larger climb from any lower structure on the way. Barriers have no measured values. The nearest checks against measurements follow, for r²SCAN+rVV10. The steepest slope of a uniform reversal's energy against its polarisation, in stress-free cells, against alloy films' coercive fields: 4.0 times as large on 9 values (mark 50%). This missed our marks. In clamped AlScN it's 6 times. Films switch by nuclei and moving walls. That slope's relative changes, against those of coercive fields: the changes are 39% off; 12 of 14 go the right way. This met our marks."], "members": [{"member": "n = 0 (Al48N48)", "r²SCAN+rVV10": 226.2, "r²SCAN": 234.8, "PBEsol": 194.5, "LDA": 194.1, "HSE06": 223.6, "RPA@r²SCAN": 243.0}, {"member": "n = 2 (Al44In2La2N48)", "r²SCAN+rVV10": 274.7, "r²SCAN": 283.4, "PBEsol": 233.2, "LDA": 235.5, "HSE06": 270.5}, {"member": "n = 4 (Al40In4La4N48)", "r²SCAN+rVV10": 310.9, "r²SCAN": 318.4, "PBEsol": 266.5, "LDA": 271.4, "HSE06": 306.6}, {"member": "n = 6 (Al36In6La6N48)", "r²SCAN+rVV10": 306.0, "r²SCAN": 310.7, "PBEsol": 265.7, "LDA": 272.2, "HSE06": 303.0}, {"member": "n = 8 (Al32In8La8N48)", "r²SCAN+rVV10": 327.8, "r²SCAN": 329.2, "PBEsol": 286.8, "LDA": 294.9, "HSE06": 324.1}], "agreement": {"margin": 2.0, "all methods": {"on_each_member's_sign": {"agree": 5, "disagree": 0}, "on_each_pair's_order": {"agree": 9, "disagree": 0, "too_close_to_tell": 1}}, "r²SCAN against r²SCAN+rVV10": {"on_each_member's_sign": {"agree": 5, "disagree": 0}, "on_each_pair's_order": {"agree": 10, "disagree": 0}, "mean_difference": 6.18, "mean_absolute_difference_as_percent_of_the_mean_size": 2.1, "mean_absolute_difference_in_changes_between_members_as_percent_of_their_mean_size": 7.7}, "PBEsol against r²SCAN+rVV10": {"on_each_member's_sign": {"agree": 5, "disagree": 0}, "on_each_pair's_order": {"agree": 9, "disagree": 0, "too_close_to_tell": 1}, "mean_difference": -39.8, "mean_absolute_difference_as_percent_of_the_mean_size": 13.8, "mean_absolute_difference_in_changes_between_members_as_percent_of_their_mean_size": 11.1}, "LDA against r²SCAN+rVV10": {"on_each_member's_sign": {"agree": 5, "disagree": 0}, "on_each_pair's_order": {"agree": 9, "disagree": 0, "too_close_to_tell": 1}, "mean_difference": -35.5, "mean_absolute_difference_as_percent_of_the_mean_size": 12.3, "mean_absolute_difference_in_changes_between_members_as_percent_of_their_mean_size": 8.8}, "HSE06 against r²SCAN+rVV10": {"on_each_member's_sign": {"agree": 5, "disagree": 0}, "on_each_pair's_order": {"agree": 10, "disagree": 0}, "mean_difference": -3.56, "mean_absolute_difference_as_percent_of_the_mean_size": 1.2, "mean_absolute_difference_in_changes_between_members_as_percent_of_their_mean_size": 1.9}}}, {"quantity": "the barrier on the lowest free path found, in meV per formula unit", "methods_and_checks": ["DFT, from structures that the learned potential PET-MAD proposed. Each semilocal functional has its own relaxations, and any other method is a single point on those of r²SCAN+rVV10. A barrier is its top over the starting state, so it leaves out the larger climb from any lower structure on the way. On a free path the rows of atoms needn't reverse in step, so its barrier depends on the cell's size. The main method is r²SCAN+rVV10. The other methods have only the saddle that is highest in the main one. Barriers have no measured values. The nearest checks against measurements follow, for r²SCAN+rVV10. The steepest slope of a uniform reversal's energy against its polarisation, in stress-free cells, against alloy films' coercive fields: 4.0 times as large on 9 values (mark 50%). This missed our marks. In clamped AlScN it's 6 times. Films switch by nuclei and moving walls. That slope's relative changes, against those of coercive fields: the changes are 39% off; 12 of 14 go the right way. This met our marks."], "members": [{"member": "n = 0 (Al48N48)", "r²SCAN+rVV10": 95.0, "r²SCAN": 91.4, "PBEsol": 92.5, "LDA": 96.0, "HSE06": 92.0}, {"member": "n = 2 (Al44In2La2N48)", "r²SCAN+rVV10": 80.1, "r²SCAN": 75.9, "PBEsol": 79.6, "LDA": 83.4, "HSE06": 76.9}, {"member": "n = 4 (Al40In4La4N48)", "r²SCAN+rVV10": 69.6, "r²SCAN": 63.1, "PBEsol": 70.7, "LDA": 75.7, "HSE06": 62.0}, {"member": "n = 6 (Al36In6La6N48)", "r²SCAN+rVV10": 46.7, "r²SCAN": 40.1, "PBEsol": 50.2, "LDA": 54.9, "HSE06": 39.3}, {"member": "n = 8 (Al32In8La8N48)", "r²SCAN+rVV10": 46.4, "r²SCAN": 39.1, "PBEsol": 46.4, "LDA": 51.3, "HSE06": 37.0}], "agreement": {"margin": 2.0, "all methods": {"on_each_member's_sign": {"agree": 5, "disagree": 0}, "on_each_pair's_order": {"agree": 9, "disagree": 0, "too_close_to_tell": 1}}, "r²SCAN against r²SCAN+rVV10": {"on_each_member's_sign": {"agree": 5, "disagree": 0}, "on_each_pair's_order": {"agree": 9, "disagree": 0, "too_close_to_tell": 1}, "mean_difference": -5.64, "mean_absolute_difference_as_percent_of_the_mean_size": 8.3, "mean_absolute_difference_in_changes_between_members_as_percent_of_their_mean_size": 7.5}, "PBEsol against r²SCAN+rVV10": {"on_each_member's_sign": {"agree": 5, "disagree": 0}, "on_each_pair's_order": {"agree": 9, "disagree": 0, "too_close_to_tell": 1}, "mean_difference": 0.32, "mean_absolute_difference_as_percent_of_the_mean_size": 2.2, "mean_absolute_difference_in_changes_between_members_as_percent_of_their_mean_size": 10.4}, "LDA against r²SCAN+rVV10": {"on_each_member's_sign": {"agree": 5, "disagree": 0}, "on_each_pair's_order": {"agree": 9, "disagree": 0, "too_close_to_tell": 1}, "mean_difference": 4.7, "mean_absolute_difference_as_percent_of_the_mean_size": 7.0, "mean_absolute_difference_in_changes_between_members_as_percent_of_their_mean_size": 13.2}, "HSE06 against r²SCAN+rVV10": {"on_each_member's_sign": {"agree": 5, "disagree": 0}, "on_each_pair's_order": {"agree": 9, "disagree": 0, "too_close_to_tell": 1}, "mean_difference": -6.12, "mean_absolute_difference_as_percent_of_the_mean_size": 9.1, "mean_absolute_difference_in_changes_between_members_as_percent_of_their_mean_size": 13.2}}}, {"quantity": "the polarisation that reverses by the layered hexagonal structure, in μC/cm²", "methods_and_checks": ["DFT, from structures that the learned potential PET-MAD proposed. Each semilocal functional has its own relaxations, and any other method is a single point on those of r²SCAN+rVV10. The nearest checks against measurements follow, for r²SCAN+rVV10. The polarisation, against the remanent one of AlScN, AlBN, AlYN, AlGdN, GaScN and ZnMgO films: 7% off on 15 values (mark 10%); the changes are 37% off; 6 of 6 go the right way. This met our marks."], "members": [{"member": "n = 0 (Al48N48)", "r²SCAN+rVV10": 135.0, "r²SCAN": 134.7, "PBEsol": 133.8, "LDA": 136.0}, {"member": "n = 2 (Al44In2La2N48)", "r²SCAN+rVV10": 129.8, "r²SCAN": 129.5, "PBEsol": 128.8, "LDA": 131.0}, {"member": "n = 4 (Al40In4La4N48)", "r²SCAN+rVV10": 125.1, "r²SCAN": 124.8, "PBEsol": 124.3, "LDA": 126.3}, {"member": "n = 6 (Al36In6La6N48)", "r²SCAN+rVV10": 121.0, "r²SCAN": 120.7, "PBEsol": 120.5, "LDA": 122.5}, {"member": "n = 8 (Al32In8La8N48)", "r²SCAN+rVV10": 117.4, "r²SCAN": 116.9, "PBEsol": 116.7, "LDA": 118.9}], "agreement": {"margin": 0.3, "all methods": {"on_each_member's_sign": {"agree": 5, "disagree": 0}, "on_each_pair's_order": {"agree": 10, "disagree": 0}}, "r²SCAN against r²SCAN+rVV10": {"on_each_member's_sign": {"agree": 5, "disagree": 0}, "on_each_pair's_order": {"agree": 10, "disagree": 0}, "mean_difference": -0.34, "mean_absolute_difference_as_percent_of_the_mean_size": 0.3, "mean_absolute_difference_in_changes_between_members_as_percent_of_their_mean_size": 0.9}, "PBEsol against r²SCAN+rVV10": {"on_each_member's_sign": {"agree": 5, "disagree": 0}, "on_each_pair's_order": {"agree": 10, "disagree": 0}, "mean_difference": -0.84, "mean_absolute_difference_as_percent_of_the_mean_size": 0.7, "mean_absolute_difference_in_changes_between_members_as_percent_of_their_mean_size": 3.9}, "LDA against r²SCAN+rVV10": {"on_each_member's_sign": {"agree": 5, "disagree": 0}, "on_each_pair's_order": {"agree": 10, "disagree": 0}, "mean_difference": 1.28, "mean_absolute_difference_as_percent_of_the_mean_size": 1.0, "mean_absolute_difference_in_changes_between_members_as_percent_of_their_mean_size": 3.0}}}]}